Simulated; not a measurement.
{"compound": "Zn(C12H27N2Si)(Et)", "formula": "C14H32N2SiZn", "g_per_mol": 321.9, "ligands_with_charges_guessed_from_their_bond_lengths": {"C12H27N2Si": "CC(C)(C)[N-][Si](C)(C)CN1CCCCC1, bound by 2 N", "Et": "C[CH2-], bound by 1 C"}, "crystal": "The start is a measured structure (at 173 K, Victoria P. Colquhoun et al., 2012, doi:10.1039/c2cc32057f; COD 7107698). As it's used here, it's in P-1 and is made of molecules, with 2 C14H32N2SiZn in a primitive cell.", "method": "Plane-wave PAW DFT in VASP 6.6.1, at 520 eV, without spin–orbit coupling. rev-vdW-DF2 relaxed the crystal, with its cell and in its starting symmetry unless a mode at Γ proved clearly unstable, and the free molecule. r²SCAN-D4, r²SCAN+rVV10 and, in all but the dearest crystals, PBE0-D4 are single points on those structures. The compound is taken to stay this crystal and to evaporate whole: melting, other crystal forms, the loss of a ligand and decomposition weren't calculated, so a value doesn't show that it can be sublimed. Each molecule is in a cube that keeps it over 9 Å from its images, with a dipole correction. The crystal's k-mesh is 2×2×2 for its energies, in a primitive cell of 8.2×9.9×11.3 Å. PBE0's exact exchange is cut off at 7 Å in both phases. No larger or smaller molecule was tried in the vapour. Its vibrations weren't calculated, so it has no vapour pressure, and the crystal's stability is untested.", "known_errors": ["In a check against measurements, rev-vdW-DF2 met our marks for enthalpies and temperatures, but missed our mark for changes between like compounds. They're mostly halides, carbonyls, cyclopentadienyls and β-diketonates, with no amide or alkoxide. Some vibrations, single points and gases' shapes were redone after its first scores.", "On 69 measured crystals the enthalpy's mean error was 13% in rev-vdW-DF2, 13% in r²SCAN-D4, 19% in r²SCAN+rVV10 and 11% in PBE0-D4, with biases of +8%, +3%, +17% and +3%. Part of that is the measurements', as two of one compound differ by 13% on average, in the 39 that have several. In rev-vdW-DF2 the change between 92 like pairs was off by 14 kJ/mol (81% of its mean size), with the right sign in 40 of the 53 changes of 10 kJ/mol or more.", "On 29, the kelvins at which a measured pressure is reached were off by 8%, 12%, 8% and 12%, in that order of methods, and the pressures by a mean 1.0, 1.6, 1.0 and 1.7 powers of ten. For the 16 metal-organics, hypothetical packings included, log10 of the calculated pressure over the measured one averaged +1.2, +1.9, +0.1 and +2.4, and 9 M(acac)3's entropies of sublimation were 12 to 20% too high, which r²SCAN+rVV10's high enthalpies offset.", "Hypothetical packings were off by 24% in 25 enthalpies and 15% in 6 temperatures, in rev-vdW-DF2. The worst temperature, ZrBr4's, was off by -44%.", "A second DFT program, our DFT code, repeated 44 early crystals' static energies on the same structures. It differed by a mean 1.5% in r²SCAN+rVV10, but was always lower in rev-vdW-DF2: by 4 to 7% for compounds with carbon, and by up to 18% for halides.", "In small crystals, 680 eV (six tested) or finer grids (five) moved the static energies by 0.6% at most. Another 3 Å on the least vacuum and the mesh's least repeat (eleven) moved them by up to 0.3%, or 2% in SbI3. A larger cell for the vibrations moved six crystals' entropies by up to 1.6%, and their lowest optical modes by up to 7%, but in 39 whose first cell had forces of over 0.04 eV/Å it moved the entropy by up to 6%, and in 17 of those a low mode by 10 to 58%. ", "For a random 30 early molecules of over 35 atoms, a longer search of the gas's shapes, from another seed, gained at most 0.6 kJ/mol (0.3% of the static energy). "], "spin": {"net_unpaired_electrons": "0", "about": "No other spin of the crystal's own molecule was calculated."}, "sublimation": [{"change": "Zn(C12H27N2Si)(Et), crystal → Zn(C12H27N2Si)(Et), gas", "static_energy_kJ_per_mol": {"rev-vdW-DF2": 119.3, "r²SCAN-D4": 107.8, "r²SCAN+rVV10": 123.1, "PBE0-D4": 102.4, "range": "20.7 kJ/mol, 18% of their mean size"}, "enthalpy_at_298_K_kJ_per_mol_guessed_as_2RT_less": {"rev-vdW-DF2": 114.3, "r²SCAN-D4": 102.8, "r²SCAN+rVV10": 118.2, "PBE0-D4": 97.4, "range": "20.8 kJ/mol, 19% of their mean size"}}], "parts_of_the_first_static_energy_kJ_per_mol": {"parting_the_rigid_molecules_in_rev-vdW-DF2": 122.7, "their_relaxing_in_the_gas_in_rev-vdW-DF2": -3.4, "the_D4_term_of_r²SCAN-D4": 72.6, "the_D4_term_of_PBE0-D4": 115.1}, "in_rev-vdW-DF2": {"mean_bonds_Å": {"measured": {"Zn–N": 2.036, "Zn–C": 1.969}, "relaxed_crystal": {"Zn–N": 2.064, "Zn–C": 1.97}, "gas": {"Zn–N": 2.083, "Zn–C": 1.962}}, "crystal": {"density_g_per_cm3": 1.265, "short_contacts_between_molecules_Å": {"H···H": 2.2, "C···H": 2.9, "C···C": 3.69, "Zn···C": 3.67}, "space_group": "P-1", "hall_symbol": "-P 1", "cell_Å_and_degrees": [8.228, 9.876, 11.285, 100.643, 91.338, 109.668], "fractional_sites": "Zn 0.0432 0.4673 0.6817; Si 0.3529 0.7145 0.8242; N 0.1317 0.6326 0.8131; N 0.2952 0.4316 0.6757; C 0.7353 0.1949 0.6075; C 0.0882 0.8080 0.9889; C 0.8480 0.5765 0.8961; C 0.9497 0.7803 0.7820; C 0.8433 0.3366 0.5679; C 0.2214 0.1123 0.6288; C 0.1921 0.1967 0.7494; C 0.2068 0.1922 0.5275; C 0.0081 0.6985 0.8690; C 0.3141 0.3561 0.7744; C 0.3276 0.3516 0.5593; C 0.4411 0.8976 0.7765; C 0.4715 0.7365 0.9761; C 0.4193 0.5851 0.7030; H 0.8121 0.1244 0.6175; H 0.6220 0.1270 0.5421; H 0.6847 0.2182 0.6959; H 0.2040 0.8988 0.9753; H 0.1258 0.7527 0.0557; H 0.9943 0.8573 0.0280; H 0.7858 0.4955 0.8122; H 0.7506 0.6216 0.9349; H 0.8849 0.5181 0.9606; H 0.8556 0.8300 0.8208; H 0.8885 0.7035 0.6960; H 0.0623 0.8683 0.7610; H 0.7598 0.4018 0.5568; H 0.8873 0.3100 0.4773; H 0.3522 0.1048 0.6355; H 0.1284 0.9988 0.6086; H 0.0562 0.1932 0.7486; H 0.2140 0.1461 0.8248; H 0.2397 0.1387 0.4411; H 0.0724 0.1890 0.5127; H 0.2890 0.4184 0.8592; H 0.4507 0.3603 0.7844; H 0.4647 0.3562 0.5658; H 0.3131 0.4112 0.4885; H 0.3887 0.8878 0.6832; H 0.5841 0.9347 0.7785; H 0.4085 0.9852 0.8354; H 0.6124 0.7902 0.9731; H 0.4496 0.6298 0.0019; H 0.4298 0.8049 0.0489; H 0.4210 0.6285 0.6194; H 0.5526 0.5863 0.7238"}, "gas": {"Zn(C12H27N2Si)(Et)": {"search": "The learned potential OrbMol-v2 relaxed 24 shaken starts, with any groups turned, and no other isomer tried. DFT relaxed the shape that it has in the crystal's start, and the potential's lowest. They ended within 0.3 kJ/mol.", "ligand_atoms_at_bonding_distance": "Zn has 1 C and 2 N", "dipole_D": 2.61, "structure_Å": "Zn -0.752 0.698 -0.154; Si 0.845 -1.217 1.589; N -0.632 -0.970 0.751; N 1.505 0.809 -0.306; C -2.154 2.060 -2.382; C -1.591 -3.196 1.319; C -2.695 -1.726 -0.358; C -2.732 -1.093 2.066; C -1.789 2.190 -0.895; C 2.147 1.718 -3.032; C 1.563 0.334 -2.747; C 1.737 2.694 -1.928; C -1.882 -1.732 0.949; C 1.947 -0.141 -1.350; C 2.092 2.146 -0.549; C 0.784 -1.110 3.476; C 1.799 -2.805 1.196; C 1.878 0.304 1.036; H -1.261 2.025 -3.029; H -2.769 2.907 -2.736; H -2.727 1.140 -2.584; H -1.048 -3.268 2.276; H -0.985 -3.681 0.538; H -2.529 -3.763 1.430; H -2.966 -0.695 -0.643; H -3.629 -2.302 -0.252; H -2.101 -2.165 -1.175; H -3.683 -1.633 2.212; H -2.965 -0.046 1.812; H -2.182 -1.097 3.020; H -2.716 2.267 -0.298; H -1.246 3.135 -0.720; H 3.250 1.646 -3.071; H 1.816 2.087 -4.017; H 0.461 0.366 -2.830; H 1.917 -0.405 -3.485; H 2.234 3.669 -2.060; H 0.651 2.875 -1.976; H 1.485 -1.115 -1.132; H 3.052 -0.265 -1.281; H 3.198 2.077 -0.440; H 1.726 2.820 0.244; H 0.274 -0.191 3.807; H 1.804 -1.104 3.897; H 0.255 -1.967 3.922; H 2.846 -2.707 1.529; H 1.809 -3.038 0.120; H 1.369 -3.673 1.719; H 1.679 1.115 1.760; H 2.972 0.106 1.082"}}}, "run_times": ["r²SCAN single point on a molecule, to choose its spin, in VASP (50 atoms): 71 s on 16 vCPUs (Intel Xeon).", "rev-vdW-DF2 relaxation of a crystal and its cell in VASP (100 atoms): 804 s on 16 vCPUs (AMD EPYC).", "single points on a crystal, up to r²SCAN+rVV10, in VASP (100 atoms): 463 s on 16 vCPUs (Intel Xeon).", "single points on a crystal, up to PBE0, in VASP (100 atoms): 5,726 s on 16 vCPUs (AMD EPYC).", "rev-vdW-DF2 single point on a molecule in its crystal's shape, in VASP (50 atoms): 146 s on 16 vCPUs (AMD EPYC).", "a search of a molecule's shapes, with the learned potential OrbMol-v2 (50 atoms): 61 s on 8 vCPUs (Intel Xeon).", "rev-vdW-DF2 relaxation of a molecule in VASP, 2 runs (50 atoms): 352 to 607 s each on 16 vCPUs (AMD EPYC, Intel Xeon).", "single points on a molecule, up to r²SCAN+rVV10, in VASP (50 atoms): 586 s on 16 vCPUs (AMD EPYC).", "single points on a molecule, up to PBE0, in VASP (50 atoms): 359 s on 16 vCPUs (AMD EPYC)."]}